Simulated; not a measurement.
{"formula": "Co2NbSn", "space_group": "Fm-3m", "property": "Raman spectrum", "method": {"name": "harmonic modes at Γ, from force constants by displacements in r²SCAN", "program": "The DFT code, with our own scripts for the modes and their symmetries", "known_error": "In our tests on 8 metals, half of 23 measured Raman lines were met within 2.1%, but three were 13 to 15% off."}, "notes": ["The lines' areas aren't calculated.", "Scattering by magnons is left out.", "The k-points can move a metal's low modes far: in our tests a denser mesh raised one by half in one metal, and made a large imaginary one real in another.", "The values leave out spin–orbit coupling.", "The remaining notes are on the crystal's structure and ground state.", "r²SCAN puts the magnetic metals Cr, Fe and Co too low in energy beside many of their compounds, so one that has been made can seem unstable, most of all where that element is among its competing phases.", "r²SCAN can give a metal moments that are too large, or that the real one lacks, and can choose the wrong order."], "caution": "Some of these results are doubtful; see the notes after them.", "structure": {"cell": {"a": 6.161}, "sites": [["Co", "8c", 0.25, 0.25, 0.25], ["Nb", "4a", 0, 0, 0], ["Sn", "4b", 0.5, 0.5, 0.5]], "relaxed_in": "r²SCAN", "starting_structure": "a measured one from the Crystallography Open Database"}, "values": {"lines_allowed_by_symmetry": 1, "strongest_line_cm-1": 205, "strongest_line_percent_of_area": null, "strongest_line_efficiency_1e-9_per_cm_per_sr": null, "total_efficiency_1e-9_per_cm_per_sr": null, "lines": [{"frequency_cm-1": 205, "symmetry": "T2g", "kinetic_energy_and_motion": "Co 100%"}], "optical_modes_by_where_symmetry_allows_them": {"Raman": "T2g", "infrared": "2T1u"}}, "ground_state": {"method": "r²SCAN", "program": "dft", "energy_above_hull_meV_per_atom": 95, "magnetic_order": "ferromagnetic"}, "notes_on_the_results": {"notes": ["In r²SCAN the crystal has no gap, so any laser would be in resonance.", "A separate calculation of its harmonic spectrum, by frozen waves, found no imaginary mode at its own wavevectors."]}, "run_times": {"this_property": ["r²SCAN finite-difference Γ-point phonons with their ground state (4 atoms, 15×15×15 k-mesh, spin-polarised): 1.9 min on 16 vCPUs (Intel Xeon)."]}}